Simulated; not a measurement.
{"series": "Permittivity and gap: perovskite SrTiO₃ with 1 Zr for Ti in 4 formula units, as a (111) film under biaxial strain", "what_changes": "the strain", "about": "These values are gathered from the members' own records, and the series may have further members that aren't given here. A pair of members is compared in the methods that have both. The methods disagree on it if two put it in opposite orders, each by more than any stated margin, and it's otherwise too close to tell if one is within that margin. Signs are counted likewise. A percentage is null where the mean size is within the margin. Agreement between methods doesn't show that they're right.", "quantities": [{"quantity": "1000 over the static permittivity normal to the film", "methods_and_checks": ["DFT in VASP at 0 K, in small ordered cells, from structures that the learned potential PET-MAD proposed. Each functional has its own relaxations. A ferroelectric cell's permittivity is that of one frozen domain. So a dopant or strain that makes it more polar can lower it here, and yet raise it at room temperature, by bringing the Curie point nearer. No such permittivity has a check against measurements. Of the checks against measurements that bear on such cells, r²SCAN+rVV10 passed 2 and missed 4, as the members' records say. It missed the check of changes with doping and alloying. A doped cell is one arrangement in one shape of cell, either of which can decide the sign of a change. Undoped SrTiO₃ is slightly ferroelectric here in r²SCAN+rVV10 and PBEsol, but not in the LDA, so a change that undoes this can raise its permittivity. The real crystal isn't polar even when cold, because of its ions' quantum motion, which is left out here."], "members": [{"member": "−2%", "note": "By formal charges, its ions' shifts give a polarisation in µC/cm² of 7.5 in r²SCAN+rVV10, 8.6 in PBEsol and 6.1 in the LDA. Its own record lists a doubt.", "r²SCAN+rVV10": 4.2, "PBEsol": 3.5, "LDA": 5.0}, {"member": "0%", "note": "By formal charges, its ions' shifts give a polarisation in µC/cm² of 12.2 in r²SCAN+rVV10, 15.1 in PBEsol and 11 in the LDA. Its own record lists a doubt.", "r²SCAN+rVV10": 11.3, "PBEsol": 13.6, "LDA": 8.1}, {"member": "+2%", "note": "By formal charges, its ions' shifts give a polarisation in µC/cm² of 16.4 in r²SCAN+rVV10, 17.7 in PBEsol and 14.2 in the LDA. Its own record lists a doubt.", "r²SCAN+rVV10": 14.7, "PBEsol": 12.2, "LDA": 10.0}], "agreement": {"margin": 0.3, "all methods": {"on_each_member's_sign": {"agree": 3, "disagree": 0}, "on_each_pair's_order": {"agree": 2, "disagree": 1}}, "PBEsol against r²SCAN+rVV10": {"on_each_member's_sign": {"agree": 3, "disagree": 0}, "on_each_pair's_order": {"agree": 2, "disagree": 1}, "mean_difference": -0.3, "mean_absolute_difference_as_percent_of_the_mean_size": 18.2, "mean_absolute_difference_in_changes_between_members_as_percent_of_their_mean_size": 45.7}, "LDA against r²SCAN+rVV10": {"on_each_member's_sign": {"agree": 3, "disagree": 0}, "on_each_pair's_order": {"agree": 3, "disagree": 0}, "mean_difference": -2.37, "mean_absolute_difference_as_percent_of_the_mean_size": 28.8, "mean_absolute_difference_in_changes_between_members_as_percent_of_their_mean_size": 52.4}}}, {"quantity": "1000 over the mean static permittivity", "methods_and_checks": ["DFT in VASP at 0 K, in small ordered cells, from structures that the learned potential PET-MAD proposed. Each functional has its own relaxations. A ferroelectric cell's permittivity is that of one frozen domain. So a dopant or strain that makes it more polar can lower it here, and yet raise it at room temperature, by bringing the Curie point nearer. No such permittivity has a check against measurements. Of the checks against measurements that bear on such cells, r²SCAN+rVV10 passed 2 and missed 4, as the members' records say. It missed the check of changes with doping and alloying. A doped cell is one arrangement in one shape of cell, either of which can decide the sign of a change. Undoped SrTiO₃ is slightly ferroelectric here in r²SCAN+rVV10 and PBEsol, but not in the LDA, so a change that undoes this can raise its permittivity. The real crystal isn't polar even when cold, because of its ions' quantum motion, which is left out here."], "members": [{"member": "−2%", "note": "By formal charges, its ions' shifts give a polarisation in µC/cm² of 7.5 in r²SCAN+rVV10, 8.6 in PBEsol and 6.1 in the LDA. Its own record lists a doubt.", "r²SCAN+rVV10": 5.3, "PBEsol": 4.2, "LDA": 6.1}, {"member": "0%", "note": "By formal charges, its ions' shifts give a polarisation in µC/cm² of 12.2 in r²SCAN+rVV10, 15.1 in PBEsol and 11 in the LDA. Its own record lists a doubt.", "r²SCAN+rVV10": 9.9, "PBEsol": 12.3, "LDA": 7.7}, {"member": "+2%", "note": "By formal charges, its ions' shifts give a polarisation in µC/cm² of 16.4 in r²SCAN+rVV10, 17.7 in PBEsol and 14.2 in the LDA. Its own record lists a doubt.", "r²SCAN+rVV10": 15.5, "PBEsol": 13.3, "LDA": 11.8}], "agreement": {"margin": 0.4, "all methods": {"on_each_member's_sign": {"agree": 3, "disagree": 0}, "on_each_pair's_order": {"agree": 3, "disagree": 0}}, "PBEsol against r²SCAN+rVV10": {"on_each_member's_sign": {"agree": 3, "disagree": 0}, "on_each_pair's_order": {"agree": 3, "disagree": 0}, "mean_difference": -0.3, "mean_absolute_difference_as_percent_of_the_mean_size": 18.6, "mean_absolute_difference_in_changes_between_members_as_percent_of_their_mean_size": 45.1}, "LDA against r²SCAN+rVV10": {"on_each_member's_sign": {"agree": 3, "disagree": 0}, "on_each_pair's_order": {"agree": 3, "disagree": 0}, "mean_difference": -1.7, "mean_absolute_difference_as_percent_of_the_mean_size": 21.8, "mean_absolute_difference_in_changes_between_members_as_percent_of_their_mean_size": 44.1}}}, {"quantity": "the permittivity between fields of ±1 MV/cm normal to the film", "methods_and_checks": ["DFT in VASP at 0 K, in small ordered cells, from structures that the learned potential PET-MAD proposed. Each functional has its own relaxations. Of the checks against measurements that bear on such cells, r²SCAN+rVV10 passed none and missed 1, as the members' records say. A doped cell is one arrangement in one shape of cell, either of which can decide the sign of a change."], "members": [{"member": "−2%", "note": "The field switches it in every functional. Its own record lists a doubt.", "r²SCAN+rVV10": 207.0, "PBEsol": 157.0, "LDA": 174.0}, {"member": "0%", "note": "The field switches it in every functional. Its own record lists a doubt.", "r²SCAN+rVV10": 164.0, "PBEsol": 179.0, "LDA": 145.0}, {"member": "+2%", "note": "The field switches it in the LDA. Its own record lists a doubt.", "r²SCAN+rVV10": 70.4, "PBEsol": 82.8, "LDA": 195.0}], "agreement": {"margin": 4.7, "all methods": {"on_each_member's_sign": {"agree": 3, "disagree": 0}, "on_each_pair's_order": {"agree": 0, "disagree": 3}}, "PBEsol against r²SCAN+rVV10": {"on_each_member's_sign": {"agree": 3, "disagree": 0}, "on_each_pair's_order": {"agree": 2, "disagree": 1}, "mean_difference": -7.53, "mean_absolute_difference_as_percent_of_the_mean_size": 17.5, "mean_absolute_difference_in_changes_between_members_as_percent_of_their_mean_size": 47.6}, "LDA against r²SCAN+rVV10": {"on_each_member's_sign": {"agree": 3, "disagree": 0}, "on_each_pair's_order": {"agree": 1, "disagree": 2}, "mean_difference": 24.2, "mean_absolute_difference_as_percent_of_the_mean_size": 40.0, "mean_absolute_difference_in_changes_between_members_as_percent_of_their_mean_size": 115.4}}}, {"quantity": "the gap, in eV", "methods_and_checks": ["DFT in VASP at 0 K, in small ordered cells, from structures that the learned potential PET-MAD proposed. Each functional has its own relaxations, but for the hybrids and any G₀W₀, which are on the r²SCAN+rVV10 structures. Of the checks against measurements that bear on such cells, HSE06 passed 1 and missed none, as the members' records say. A doped cell is one arrangement in one shape of cell, either of which can decide the sign of a change."], "members": [{"member": "−2%", "note": "Its own record lists a doubt.", "r²SCAN+rVV10": 2.52, "PBEsol": 2.15, "LDA": 2.1, "HSE06": 3.65, "dielectric-dependent hybrid": 3.71}, {"member": "0%", "note": "Its own record lists a doubt.", "r²SCAN+rVV10": 2.62, "PBEsol": 2.31, "LDA": 2.14, "HSE06": 3.75, "dielectric-dependent hybrid": 3.85}, {"member": "+2%", "note": "Its own record lists a doubt.", "r²SCAN+rVV10": 2.89, "PBEsol": 2.54, "LDA": 2.34, "HSE06": 4.03, "dielectric-dependent hybrid": 4.16}], "agreement": {"margin": 0.02, "all methods": {"on_each_member's_sign": {"agree": 3, "disagree": 0}, "on_each_pair's_order": {"agree": 3, "disagree": 0}}, "PBEsol against r²SCAN+rVV10": {"on_each_member's_sign": {"agree": 3, "disagree": 0}, "on_each_pair's_order": {"agree": 3, "disagree": 0}, "mean_difference": -0.343, "mean_absolute_difference_as_percent_of_the_mean_size": 12.8, "mean_absolute_difference_in_changes_between_members_as_percent_of_their_mean_size": 16.2}, "LDA against r²SCAN+rVV10": {"on_each_member's_sign": {"agree": 3, "disagree": 0}, "on_each_pair's_order": {"agree": 3, "disagree": 0}, "mean_difference": -0.483, "mean_absolute_difference_as_percent_of_the_mean_size": 18.1, "mean_absolute_difference_in_changes_between_members_as_percent_of_their_mean_size": 35.1}, "HSE06 against r²SCAN+rVV10": {"on_each_member's_sign": {"agree": 3, "disagree": 0}, "on_each_pair's_order": {"agree": 3, "disagree": 0}, "mean_difference": 1.13, "mean_absolute_difference_as_percent_of_the_mean_size": 42.3, "mean_absolute_difference_in_changes_between_members_as_percent_of_their_mean_size": 2.7}, "dielectric-dependent hybrid against r²SCAN+rVV10": {"on_each_member's_sign": {"agree": 3, "disagree": 0}, "on_each_pair's_order": {"agree": 3, "disagree": 0}, "mean_difference": 1.23, "mean_absolute_difference_as_percent_of_the_mean_size": 46.0, "mean_absolute_difference_in_changes_between_members_as_percent_of_their_mean_size": 21.6}}}]}